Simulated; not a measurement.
{"formula": "K5NaO2Cl2", "space_group": "Amm2", "property": "orbital make-up of the electronic states", "method": {"name": "r²SCAN+rVV10, with Löwdin's projections of the states", "program": "our DFT code", "known_error": "In our tests on 61 crystals, our DFT code and VASP agreed within 0.05 eV on a centre and 1 point on a share nine times in ten, but another choice of orbitals often changes a share by 10 to 60% of itself, and typically moves a centre by 0.1 eV, or by 0.3 for an early metal's d and 0.7 for a metal's p."}, "notes": ["Our DFT code projects the states on free atoms' orbitals, made orthogonal by Löwdin's method, and our own script averages over energy, so counts and shares are approximate.", "A shell's centre is the mean energy of the middle 80% of its filled states, over all its element's atoms, and its marks are the means around their 10% and 90% points. Its count includes its share of the bonds, so a formally empty shell has one too.", "What a shell has below the lowest energy that is counted, as in the 2s bands of N, O and F, is left out, so its count can be short.", "Energies are from the valence-band top, and states are counted down to −12 eV, or −17 for K 3p. A shell may have gaps between its marks, so its centre is a mean and needn't be a level. Weight in a distant band can pull a mark far out, and the centre too.", "The shares of the highest filled and the lowest empty state are means over any states that are degenerate with them. Those within 0.3 eV can differ, since a flatter band nearby can outweigh that state.", "The remaining notes are on the crystal's structure and ground state.", "The gap in r²SCAN+rVV10 is typically 20 to 30% too narrow, by our tests."], "caution": "Some of these results are doubtful; see the notes after them.", "structure": {"cell": {"a": 5.191, "b": 9.342, "c": 10.084}, "sites": [["K", "2a", 0, 0, 0], ["K", "4d", 0, 0.1956, 0.2965], ["K", "4e", 0.5, 0.2325, 0.544], ["Na", "2a", 0, 0, 0.6073], ["O", "4d", 0, 0.2275, 0.5499], ["Cl", "2b", 0.5, 0, 0.2574], ["Cl", "2b", 0.5, 0, 0.801]], "relaxed_in": "r²SCAN+rVV10", "starting_structure": "a calculated one, made by putting other elements into a structure from the Materials Project or the Crystallography Open Database and relaxing it with the learned potential PET-OMat"}, "values": {"filled_shells": {"K 3p": {"electrons_per_atom": 6.0, "centre_eV": -13.78, "lower_mark_eV": -14.2, "upper_mark_eV": -13.3}, "O 2p": {"electrons_per_atom": 5.4, "centre_eV": -0.51, "lower_mark_eV": -0.9, "upper_mark_eV": -0.1}, "Cl 3p": {"electrons_per_atom": 5.7, "centre_eV": -4.18, "lower_mark_eV": -4.3, "upper_mark_eV": -4.0}}, "shares_within_0.3_eV_of_the_valence_band_top_percent": {"O 2p": 93, "the rest": 7}, "shares_within_0.3_eV_of_the_conduction_band_bottom_percent": {"O 2p": 3, "Cl 3p": 1, "the rest": 96}, "shares_of_the_highest_filled_state_percent": {"O 2p": 95, "the rest": 5}, "shares_of_the_lowest_empty_state_percent": {"O 2p": 1, "the rest": 99}}, "ground_state": {"method": "r²SCAN+rVV10", "program": "our DFT code", "energy_above_hull_meV_per_atom": 36, "magnetic_order": "none"}, "notes_on_the_results": {"notes": ["The highest energy at which K 3p holds most of the states is −12.85 eV, and the next band begins 8.40 eV above that.", "The rest of the states lies in shells that aren't named, such as most elements' outer s, or in no orbital, as between the atoms. At the conduction-band bottom it is so large that the named shells are a poor description. Most metals' empty p shells aren't projected on, so their neighbours' counts and shares take in part of that weight."]}, "run_times": {"this_property": ["Our DFT code, r²SCAN+rVV10 single point with density of states (10 atoms, 80 k-points, 704-point k-mesh for the density of states): 28 s on 16 vCPUs (Intel Xeon)."]}}